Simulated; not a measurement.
{"formula": "Y2TiO5", "space_group": "Pnma", "property": "point defect", "of": {"defect": "interstitial Ti"}, "method": {"name": "r²SCAN supercell at one k-point, searched from several starting structures in PBEsol, relaxed in VASP, given its energies by single points in our DFT code, corrected for its size, and set against HSE06's band edges", "program": "VASP 6.6.1 for the supercells' structures, with our DFT code for their energies, our DFT code for the band edges and the permittivity, our DFT code for the search for higher spins, and pydefect 0.10.1 for the correction", "known_error": "This sort of defect wasn't checked systematically, but donors' levels deeper than 0.1 eV were 0.4 eV from measured ones on average, and anion vacancies' 0.6 eV; formation energies were 0.5 eV off for Schottky and Frenkel pairs, nearly all in halides, and a like calculation of neutral oxygen vacancies was 0.8 eV off. All those tests but the oxygen vacancies' had VASP's energies for the supercells, and not our DFT code's. For those energies the cells weren't relaxed again in our DFT code, which would usually change the energies only slightly. A capture's relaxation and emission peak are more sensitive to that."}, "notes": ["Charges from +4 to 0 were calculated, in a supercell of 96 atoms whose images lie 10.3 Å apart. There, at one mean-value k-point, away from Γ, VASP relaxed 14 defect structures with PBEsol, and then, with r²SCAN, the best at each charge that the defect held. A relaxation stops, often at its first step in the second functional, once it is predicted to gain under 4 meV more in the first or 8 meV in the second, and that gain is counted. One that runs out of steps may have up to 50 meV left. The size correction (after Kumagai and Oba) uses a static permittivity of 12.9 to 17.0 by axis.", "The remaining notes are on the crystal's structure and ground state.", "In a wide-gap oxide of Ti, V, Nb, Ta, Mo or W, the gap in r²SCAN is typically 0 to 15% below the measured edge of absorption, by our tests."], "caution": "Some of these results are doubtful; see the notes after them.", "structure": {"cell": {"a": 10.34, "b": 3.687, "c": 11.242}, "sites": [["Y", "4c", 0.1158, 0.25, 0.2232], ["Y", "4c", 0.1363, 0.25, 0.5563], ["Ti", "4c", 0.1735, 0.25, 0.8809], ["O", "4c", 0.0063, 0.25, 0.846], ["O", "4c", 0.2248, 0.25, 0.0429], ["O", "4c", 0.256, 0.25, 0.7299], ["O", "4c", 0.2653, 0.25, 0.3836], ["O", "4c", 0.4944, 0.25, 0.1052]], "relaxed_in": "r²SCAN", "starting_structure": "a calculated one from the Materials Project"}, "values": {"host_band_gap_eV": 5.19, "stable_charges": [4, 3, 2, 1, 0], "further_charges_may_be_stable": true, "transition_levels": [{"charges": "+4/+3", "above_valence_band_eV": 2.62, "below_conduction_band_eV": 2.56}, {"charges": "+3/+2", "above_valence_band_eV": 3.28, "below_conduction_band_eV": 1.91}, {"charges": "+2/+1", "above_valence_band_eV": 3.94, "below_conduction_band_eV": 1.25}, {"charges": "+1/0", "above_valence_band_eV": 4.75, "below_conduction_band_eV": 0.44}], "formation_energy_with_fermi_level_at_valence_band_top_eV": {"+4": -11.34, "+3": -8.72, "+2": -5.44, "+1": -1.5, "0": 3.25}, "formation_energy_with_fermi_level_in_mid_gap_eV": -0.97, "growth_for_these_energies": {"favours_the_defect": "most", "chemical_potentials_from_elements_at_0_K_eV": {"Ti": -0.64}, "in_equilibrium_with": ["solid Y₂O₃ from the Materials Project", "solid TiO from the Materials Project"]}, "opposite_growth": {"chemical_potentials_from_elements_at_0_K_eV": {"Ti": -8.38}, "in_equilibrium_with": ["O₂ gas at 1000 K and 1 bar", "solid Y₂O₃ from the Materials Project"], "adds_to_formation_energy_eV": 7.75}, "unpaired_electrons": {"+4": 0, "+3": 1, "+2": 2, "+1": 1, "0": null}, "capture_of_a_carrier": {"charge_before": 3, "captures": "hole", "zero_phonon_line_eV": 2.62, "relaxation_energy_eV": 1.0, "mean_phonon_energy_meV": 70, "huang_rhys_factor": 14.3, "classical_barrier_to_nonradiative_capture_eV": 0.66, "emission_peak_if_radiative_eV": 1.63, "emission_width_at_300_K_eV": 0.66}}, "ground_state": {"method": "r²SCAN", "program": "our DFT code", "energy_above_hull_meV_per_atom": 0, "magnetic_order": "none"}, "notes_on_the_results": {"notes": ["Aligned by the mean electrostatic potential, HSE06's valence-band top lies 0.74 eV below r²SCAN's, and its conduction-band bottom 0.60 eV above r²SCAN's, whose gap is 3.85 eV with the supercell's settings. Unless it is said below, a deep level stays put while those edges move, so its depth changes by that edge's shift.", "The formation energies and levels are from single points in our DFT code with r²SCAN, at the same k-point, on the structures that VASP relaxed: the perfect cell's and the defect's at charges of +4, +3, +2, +1 and 0. The elements' energies are our DFT code's too, as the chemical potentials are. The structures, the spins, the orbitals that decide which states count and the relaxation that follows a capture are VASP's. So are r²SCAN's own gap and band edges above, and the energy by which the perfect crystal traps a carrier, which therefore compares only roughly with the energies here.", "At a charge of +4, it has 5 O at 1.81 to 2.09 Å, and one O atom has moved 1.5 Å towards it. At a charge of +3, with one unpaired electron and 68% of the atoms' spin on one Ti, it has 5 O at 1.85 to 2.09 Å, and one O atom has moved 1.4 Å towards it. At a charge of +2, with two unpaired electrons and 66% of the atoms' spin on one Ti, it has 6 O at 2.00 to 2.20 Å. At a charge of +1, with one unpaired electron and 71% of the atoms' spin on one Ti, it has 6 O at 2.02 to 2.23 Å and 2 Ti at 2.46 Å. At a charge of 0, with two unpaired electrons and 74% of the atoms' spin on three Ti, it has 5 O at 1.98 to 2.26 Å.", "From its element at 0 K, whatever else that would form, it costs 0.64 eV less.", "Where a closed shell's last filled and first empty orbitals lay close in energy and were at least partly localised, our DFT code relaxed it in r²SCAN both without spin and as a triplet. For the charge of 0, where they lay 0.45 eV apart, the triplet was then relaxed in VASP too, and there it lies 0.05 eV lower than the closed shell, and so takes its place. So the spin at 0 is unsure in r²SCAN. The same test on that triplet gave a quintet, which lies 0.08 eV higher than the triplet. So the spin at 0 is unsure in r²SCAN. No state with opposed spins and no net moment was sought.", "At a charge of +3 the defect can capture a hole from the valence-band top, which frees 2.62 eV. The atoms then move, by 2.1 amu^½ Å in mass-weighted distance, and give 1.00 eV to phonons, so the emission peaks at 1.63 eV. Of that relaxation, 0.36 eV is the correction for the cell's size, mostly for the ions' polarisation beyond it. The motion and its forces are only those within the cell. By the forces that set off that motion, the phonons' mean energy is 70 meV, and so the Huang–Rhys factor is 14. That makes the band 0.62 eV wide at half its height in the cold, and 0.66 eV at 300 K. The two states' parabolas cross 0.66 eV up, which is the classical barrier to capture without light. Any error in HSE06's gap passes into these energies. Stiff modes rule the phonons' mean energy, so the Huang–Rhys factor is a lower bound. The hole is taken from its band's edge, though by this method it first traps itself in this crystal, by 0.65 eV, which would lower the zero-phonon line by as much. In our tests in GaN, this method's emission peaks were 0.15 to 0.9 eV too low.", "Where Ti has a partly filled d or f shell, its levels are less sure, since r²SCAN misplaces such a shell. No run was made at a negative charge, since the search stops where PBEsol shows no level of the defect's own for more electrons, so such a state isn't ruled out.", "O₂ is taken as no richer than at 1000 K and 1 bar, and all else is at 0 K. With the Fermi level less than 2.91 eV above the valence-band top its energy is below zero, so it would form until it had pushed the Fermi level back.", "The size correction reaches 2.1 eV, so the energy at a charge of +4 is less sure. Each charge's spin was chosen in PBEsol, unless a triplet was run as above, and at a k-point that splits degenerate levels, so a higher one may be the true one. Only its likeliest places were calculated, so a lower one may have been missed. Only the nearest neighbours are listed, so longer bonds may be left out. In such a compound of Ti, HSE06's gap may be too wide as well as too narrow, and the levels' depths err with it. The edges' error also passes into the formation energies of charged states, and of those with a shallow or localised carrier."]}, "run_times": {"this_property": ["Our DFT code, r²SCAN single point, 7 runs: from 18 s (32 atoms, 24 k-points) to 2.4 min (97 atoms, 1 k-point, spin-polarised) on 4 vCPUs, summing to 10 min.", "Our DFT code, HSE06 single point with band energies (32 atoms, 12 k-points, bands at 3 k-points): 1.8 min on 16 vCPUs (AMD EPYC).", "Our DFT code, r²SCAN single point with band energies (32 atoms, 48 k-points, bands at 4 k-points): 40 s on 4 vCPUs (AMD EPYC).", "Our DFT code, r²SCAN DFPT Γ-point phonons, permittivity and Born charges with their ground state (32 atoms, 24 k-points, further k-points of its own for the field's response): 83 s on 16 vCPUs (AMD EPYC).", "pydefect, finite-size charge corrections, 20 runs: 2 to 4 s each on 4 vCPUs, summing to 52 s.", "Our DFT code, r²SCAN relaxation of a supercell's atoms, to compare its spins, 4 runs (97 atoms, 1 k-point): from 80 s (2 steps) to 9.0 min (spin-polarised, 5 steps) on 4 vCPUs (Intel Xeon), summing to 24 min.", "Its runs, timed or not, include those on the perfect crystal, and any on an element, but not those behind its hull of competing phases."]}}